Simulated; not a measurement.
{"formula": "AgCO2", "space_group": "P2_1/c", "property": "band gap", "method": {"name": "HSE06, without phonons or spin–orbit coupling, but for the values that name the coupling", "program": "dft"}, "notes": ["HSE06's band edges were sought on its k-mesh, at points where the ground state's bands lie at or near their edges, and where its own levels pointed to a narrower gap. So a place that symmetry doesn't fix is usually taken from those bands, and is only rough.", "Coordinates of k are in the reciprocal axes of the conventional cell."], "structure": {"cell": {"a": 3.348, "b": 6.308, "c": 9.456, "beta": 103.18}, "sites": [["Ag", "4e", 0.1341, 0.0047, 0.1529], ["C", "4e", 0.4024, 0.6114, 0.0027], ["O", "4e", 0.1561, 0.6724, 0.8891], ["O", "4e", 0.497, 0.2119, 0.3801]], "relaxed_in": "r²SCAN", "starting_structure": "a measured one from the Crystallography Open Database"}, "values": {"band_gap_eV": 4.02, "gap_type": "indirect", "valence_top_at": "near k = (0.38, 0, −0.36)", "conduction_bottom_at": "near k = (0.11, 0.34, −0.28)", "least_direct_gap_eV": 4.06, "least_direct_gap_at": "near k = (0.11, 0.37, −0.2)", "band_gap_with_spin_orbit_eV": 3.99}, "ground_state": {"method": "r²SCAN", "program": "dft", "energy_above_hull_meV_per_atom": 186, "band_gap_eV": 2.75, "magnetic_order": "none"}, "notes_on_the_results": {"notes": ["The gap with spin–orbit coupling is HSE06's, less the 0.03 eV that the coupling takes from the gap in r²SCAN on this structure."], "on_the_method": {"known_error": "In our tests on crystals other than halides to which it gave 4 to 6 eV, HSE06 missed 14 measured band gaps by 0.4 eV on average, nearly always too narrow, and 28 edges of absorption by as much, either way."}}, "run_times": {"this_property": ["HSE06 single point with band energies (16 atoms, 48 k-points, bands at 5 k-points): 29 s on 16 vCPUs (AMD EPYC).", "r²SCAN+SOC single point with band energies (16 atoms, 48 k-points, with a search for the band edges over many further k-points): 16 s on 16 vCPUs (AMD EPYC).", "Together these used 12 vCPU-minutes.", "Of these, the runs added for a study of the band edges with spin–orbit coupling (methods run: r²SCAN+SOC) used 4.3 vCPU-minutes.", "A calculation may also rest on runs that weren't added for it."]}}